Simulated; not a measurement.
{"series": "on several surfaces: first Hf(NEtMe)₄ binds at X–H and loses NEtMe as HNEtMe; and in this step N₂H₄ replaces the grafted group's NEtMe with NHNH₂, releasing HNEtMe", "what_changes": "the surface", "about": "These values are gathered from the members' own records, and the series may have further members that aren't given here. A pair of members is compared in the methods that have both. The methods disagree on it if two put it in opposite orders, each by more than any stated margin, and it's otherwise too close to tell if one is within that margin. Signs are counted likewise. A percentage is null where the mean size is within the margin. Agreement between methods doesn't show that they're right.", "quantities": [{"quantity": "the adsorption energy, in eV", "methods_and_checks": ["Plane-wave PAW DFT on slabs in the DFT code, with no zero-point terms. A learned potential proposed the structures, r²SCAN+rVV10 converged them, and any other method is a single point on those. This sort of step missed our check against measurements. Against 4 measured apparent activation energies, of silanes with silica's OH and of water with Al–CH₃, with zero-point terms added, r²SCAN+rVV10 was off by 0.27 eV on average (31% of their mean size), and too low in 2. On the same structures the error was 0.26 eV (30%) in HSE06-D3(BJ), 0.28 eV (33%) in rev-vdW-DF2, 0.48 eV (56%) in RPBE. Of 5 differences over 0.3 eV between those cases, r²SCAN+rVV10 had the right sign in 3, and was off by 0.45 eV (55%) on average. One reference was measured in supercritical CO₂, and one is our slope through two measured rates. No barrier of a metal precursor, or on a nitride, was checked. As a rough test of energies, one molecule's ligand exchanges in r²SCAN+rVV10 released this share of a whole cycle's measured heat, which includes the film's condensation: 72% for Al₂O₃. RPBE has no dispersion term, so can put a state that dispersion binds, as it does a large adsorbed molecule, far too high. The methods' agreement is therefore also counted without it."], "members": [{"member": "α-cristobalite SiO₂(101) with 4.9 single silanols per nm²", "note": "Its own record lists a doubt.", "r²SCAN+rVV10": -1.11, "HSE06-D3(BJ)": -1.04, "rev-vdW-DF2": -1.03, "RPBE": -0.25, "ωB97M-V": -1.0}, {"member": "β-Si₃N₄(0001) with 6.0 NH₂ and 6.0 NH per nm²", "note": "Its own record lists a doubt. In its adsorbed state a bond of the surface's own has already changed.", "r²SCAN+rVV10": -0.85, "HSE06-D3(BJ)": -0.8, "rev-vdW-DF2": -0.76, "RPBE": -0.35, "ωB97M-V": -0.76}], "agreement": {"margin": 0.03, "all methods but RPBE": {"on_each_member's_sign": {"agree": 2, "disagree": 0}, "on_each_pair's_order": {"agree": 1, "disagree": 0}}, "all methods": {"on_each_member's_sign": {"agree": 2, "disagree": 0}, "on_each_pair's_order": {"agree": 0, "disagree": 1}}, "HSE06-D3(BJ) against r²SCAN+rVV10": {"on_each_member's_sign": {"agree": 2, "disagree": 0}, "on_each_pair's_order": {"agree": 1, "disagree": 0}, "mean_difference": 0.06, "mean_absolute_difference_as_percent_of_the_mean_size": 6.1, "mean_absolute_difference_in_changes_between_members_as_percent_of_their_mean_size": 7.7}, "rev-vdW-DF2 against r²SCAN+rVV10": {"on_each_member's_sign": {"agree": 2, "disagree": 0}, "on_each_pair's_order": {"agree": 1, "disagree": 0}, "mean_difference": 0.085, "mean_absolute_difference_as_percent_of_the_mean_size": 8.7, "mean_absolute_difference_in_changes_between_members_as_percent_of_their_mean_size": 3.8}, "ωB97M-V against r²SCAN+rVV10": {"on_each_member's_sign": {"agree": 2, "disagree": 0}, "on_each_pair's_order": {"agree": 1, "disagree": 0}, "mean_difference": 0.1, "mean_absolute_difference_as_percent_of_the_mean_size": 10.2, "mean_absolute_difference_in_changes_between_members_as_percent_of_their_mean_size": 7.7}, "RPBE against r²SCAN+rVV10": {"on_each_member's_sign": {"agree": 2, "disagree": 0}, "on_each_pair's_order": {"agree": 0, "disagree": 1}, "mean_difference": 0.68, "mean_absolute_difference_as_percent_of_the_mean_size": 69.4, "mean_absolute_difference_in_changes_between_members_as_percent_of_their_mean_size": 138.5}}}, {"quantity": "the reaction energy, in eV", "methods_and_checks": ["Plane-wave PAW DFT on slabs in the DFT code, with no zero-point terms. A learned potential proposed the structures, r²SCAN+rVV10 converged them, and any other method is a single point on those. This sort of step missed our check against measurements. Against 4 measured apparent activation energies, of silanes with silica's OH and of water with Al–CH₃, with zero-point terms added, r²SCAN+rVV10 was off by 0.27 eV on average (31% of their mean size), and too low in 2. On the same structures the error was 0.26 eV (30%) in HSE06-D3(BJ), 0.28 eV (33%) in rev-vdW-DF2, 0.48 eV (56%) in RPBE. Of 5 differences over 0.3 eV between those cases, r²SCAN+rVV10 had the right sign in 3, and was off by 0.45 eV (55%) on average. One reference was measured in supercritical CO₂, and one is our slope through two measured rates. No barrier of a metal precursor, or on a nitride, was checked. As a rough test of energies, one molecule's ligand exchanges in r²SCAN+rVV10 released this share of a whole cycle's measured heat, which includes the film's condensation: 72% for Al₂O₃. RPBE has no dispersion term, so can put a state that dispersion binds, as it does a large adsorbed molecule, far too high. The methods' agreement is therefore also counted without it."], "members": [{"member": "α-cristobalite SiO₂(101) with 4.9 single silanols per nm²", "note": "Its own record lists a doubt.", "r²SCAN+rVV10": -0.28, "HSE06-D3(BJ)": -0.25, "rev-vdW-DF2": -0.28, "RPBE": -0.45, "ωB97M-V": -0.24}, {"member": "β-Si₃N₄(0001) with 6.0 NH₂ and 6.0 NH per nm²", "note": "Its own record lists a doubt.", "r²SCAN+rVV10": -0.48, "HSE06-D3(BJ)": -0.44, "rev-vdW-DF2": -0.45, "RPBE": -0.59, "ωB97M-V": -0.4}], "agreement": {"margin": 0.03, "all methods but RPBE": {"on_each_member's_sign": {"agree": 2, "disagree": 0}, "on_each_pair's_order": {"agree": 1, "disagree": 0}}, "all methods": {"on_each_member's_sign": {"agree": 2, "disagree": 0}, "on_each_pair's_order": {"agree": 1, "disagree": 0}}, "HSE06-D3(BJ) against r²SCAN+rVV10": {"on_each_member's_sign": {"agree": 2, "disagree": 0}, "on_each_pair's_order": {"agree": 1, "disagree": 0}, "mean_difference": 0.035, "mean_absolute_difference_as_percent_of_the_mean_size": 9.2, "mean_absolute_difference_in_changes_between_members_as_percent_of_their_mean_size": 5.0}, "rev-vdW-DF2 against r²SCAN+rVV10": {"on_each_member's_sign": {"agree": 2, "disagree": 0}, "on_each_pair's_order": {"agree": 1, "disagree": 0}, "mean_difference": 0.015, "mean_absolute_difference_as_percent_of_the_mean_size": 3.9, "mean_absolute_difference_in_changes_between_members_as_percent_of_their_mean_size": 15.0}, "ωB97M-V against r²SCAN+rVV10": {"on_each_member's_sign": {"agree": 2, "disagree": 0}, "on_each_pair's_order": {"agree": 1, "disagree": 0}, "mean_difference": 0.06, "mean_absolute_difference_as_percent_of_the_mean_size": 15.8, "mean_absolute_difference_in_changes_between_members_as_percent_of_their_mean_size": 20.0}, "RPBE against r²SCAN+rVV10": {"on_each_member's_sign": {"agree": 2, "disagree": 0}, "on_each_pair's_order": {"agree": 1, "disagree": 0}, "mean_difference": -0.14, "mean_absolute_difference_as_percent_of_the_mean_size": 36.8, "mean_absolute_difference_in_changes_between_members_as_percent_of_their_mean_size": 30.0}}}]}